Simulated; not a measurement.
{"formula": "Ba2SnTe2S2", "space_group": "P2_1/m", "property": "large polarons", "method": {"name": "r²SCAN+rVV10, by Fröhlich's model and Feynman's solution of it, from the band masses, the Born charges and the vibrations at Γ, with the response to a field in r²SCAN", "program": "dft", "known_error": "In our tests on six simple semiconductors and halides, the electrons' coupling lay within 20% of the value that follows from measurements in five (listed by Devreese, arXiv:cond-mat/0004497) and was half of it in CuCl (whose measured phonon we took from memory), and holes, edges of d or f bands and compounds of Pb, Bi or Po weren't tested."}, "notes": ["Spin–orbit coupling is left out. Where an edge is made of the levels of Sn or Te, other than s levels, it can change that carrier's mass severalfold, and the other values change with the mass.", "Masses are in electron masses, at the polar phonons' energy from each band edge, and α is the Fröhlich coupling. The model leaves out short-range forces, which can trap a carrier whatever its α.", "Here k is in the reciprocal vectors of the cell that is given.", "The remaining notes are on the crystal's structure and ground state.", "Without spin–orbit coupling, a narrow gap in r²SCAN+rVV10 of a compound of Sb, Te, Hg or Tl can be too wide as well as too narrow."], "caution": "Some of these results are doubtful; see the notes after them.", "structure": {"cell": {"a": 7.555, "b": 7.127, "c": 9.043, "beta": 107.29}, "sites": [["Ba", "2e", 0.1939, 0.25, 0.0459], ["Ba", "2e", 0.2152, 0.25, 0.5581], ["Sn", "2e", 0.7649, 0.25, 0.6876], ["Te", "2e", 0.5903, 0.25, 0.3791], ["Te", "2e", 0.6083, 0.25, 0.921], ["S", "4f", 0.0124, 0.0034, 0.2582]], "relaxed_in": "r²SCAN+rVV10", "starting_structure": "a guess, made by putting other elements into another crystal's structure, and relaxing or resizing it with learned potentials"}, "values": {"electron_frohlich_coupling": 1.79, "electron_polaron_binding_meV": 30, "electron_polaron_mass_m_e": 0.54, "hole_frohlich_coupling": 1.88, "hole_polaron_binding_meV": 33, "hole_polaron_mass_m_e": 0.84, "mean_longitudinal_polar_phonon_meV": 17}, "ground_state": {"method": "r²SCAN+rVV10", "program": "dft", "energy_above_hull_meV_per_atom": 0, "magnetic_order": "none"}, "notes_on_the_results": {"notes": ["ε∞ is 6.15 and ε₀ is 12.8, and 1/ε∞ − 1/ε₀, as a mean over directions, is 0.0846. The longitudinal polar modes that screen most lie between 7 and 30 meV. One mean stands for them only roughly.", "Electrons, at the zone-boundary point k = (0.5, 0, 0): the conductivity mass is 0.35, and α uses ⟨√m⟩² = 0.46. Summed over the polar modes, α is 1.79, and with a mean phonon of 17 meV the length √(ħ/2mω) is 22.4 Å. The polaron is bound by 30.4 meV, and its mass is 0.54. With the band's anisotropy, the coupling is taken to add to the polaron's mass as α = 2.18 would in a round band. By direction and band, the masses run from about 0.15 to 1.1 or more, so one mass stands for them only roughly.", "Holes, at Γ: the conductivity mass is 0.51, and α uses ⟨√m⟩² = 0.61. Summed over the polar modes, α is 1.88, and with a mean phonon of 17 meV the length √(ħ/2mω) is 19.0 Å. The polaron is bound by 33.4 meV, and its mass is 0.84. With the band's anisotropy, the coupling is taken to add to the polaron's mass as α = 2.51 would in a round band. By direction and band, the masses run from about 0.24 to 1.1 or more, so one mass stands for them only roughly.", "With so narrow a calculated gap, ε∞ and a light band's mass can be far off, and the polarons' values with them."]}, "run_times": {"this_property": ["r²SCAN+rVV10 finite-difference Γ-point phonons with their ground state (14 atoms, 60 k-points): 3.1 min on 16 vCPUs (AMD EPYC).", "r²SCAN DFPT permittivity and Born charges with their ground state (14 atoms, 60 k-points, further k-points of its own for the field's response): 1.7 min on 16 vCPUs (AMD EPYC).", "r²SCAN+rVV10 single point with band energies, 2 runs (14 atoms, 24 k-points, bands at 105 k-points): 21 s each on 16 vCPUs (AMD EPYC).", "r²SCAN+rVV10 single point with band energies (14 atoms, 24 k-points, bands at 1 k-point): 15 s on 4 vCPUs (AMD EPYC).", "Together these used 90 vCPU-minutes."]}}